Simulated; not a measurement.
{"formula": "CaYON", "space_group": "P4/mmm", "property": "band gap under pressure", "method": {"name": "r²SCAN, from cells of slightly less and more volume with the shape and atoms relaxed, at 0 K", "program": "dft", "known_error": "In our tests of r²SCAN on nine mostly stiff crystals without moments, the gap's dE/d ln V was on average 1.0 eV from the measured one and its dE/dP 7 meV per GPa, though a soft crystal's error per GPa can be many times that."}, "notes": ["The remaining notes are on the crystal's structure and ground state.", "The gap in r²SCAN is typically 20 to 30% too narrow, by our tests."], "values": {"gap_slope_with_pressure_meV_per_GPa": -13.5, "gap_slope_with_log_volume_eV": 1.92, "least_direct_gap_slope_with_log_volume_eV": 1.92, "hydrostatic_bulk_modulus_GPa": 143}, "structure": {"cell": {"a": 3.424, "c": 4.867}, "sites": [["Ca", "1a", 0, 0, 0], ["Y", "1d", 0.5, 0.5, 0.5], ["O", "1c", 0.5, 0.5, 0], ["N", "1b", 0, 0, 0.5]], "relaxed_in": "r²SCAN", "starting_structure": "a calculated one from the Open Quantum Materials Database"}, "ground_state": {"method": "r²SCAN", "program": "dft", "energy_above_hull_meV_per_atom": 51, "band_gap_eV": 1.12, "magnetic_order": "none"}, "notes_on_the_results": {"notes": ["With 2% less and more volume (steps of 0.02 in ln V), and the shape and atoms relaxed, the pressure changes by +2.97 and −2.73 GPa, which is a bulk modulus of 143 GPa. Each 1% of volume changes a by 0.32% and c by 0.37%.", "The r²SCAN gap changes by −40 meV when squeezed and by +37 meV when stretched, so dE/d ln V is 1.92 eV and dE/dP is −13.5 meV per GPa.", "The gap stays direct, so the least direct gap has nearly the same slope."]}, "run_times": {"this_property": ["r²SCAN relaxation in a fixed cell, 5 runs (4 atoms, 640 k-points, 1 step): 6 to 7 s each on 4 vCPUs (AMD EPYC), summing to 34 s.", "r²SCAN single point with band energies, 3 runs (4 atoms, 150 k-points): from 5 s (bands at 42 k-points) to 5 s (bands at 58 k-points) on 4 vCPUs (AMD EPYC), summing to 15 s.", "Together these used 3.3 vCPU-minutes."]}}